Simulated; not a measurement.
{"formula": "Ni3Se8", "space_group": "R-3", "property": "magnetic ground state among collinear orders", "method": {"name": "r²SCAN", "program": "dft", "known_error": "On metals of V to Ni other than oxides and halides in our tests, it told rightly whether a magnet has a net moment or is an antiferromagnet in 82 of 96, made strong magnets' net moments 14% too large on average, and gave moments to 13 of 22 that have no magnetic order. Its competing phases and elements may have used any of our builds. Put on one zero, their energies agreed within 0.13 meV per atom in nine of ten, but about one magnetic run in fifty ended in another state."}, "notes": ["The moments are spins alone, and a site's is that within a sphere whose radius is about 0.4 of its atom's shortest bond.", "A label such as Se2 counts that element's sites, in the structure's order.", "The polarisation is averaged over about 0.1 eV.", "Moments that are too large can reverse the polarisation's sign, as they do in iron.", "In our tests r²SCAN made most magnetic metals' net moments too large, a few by over half. A weak moment can be several times too large, and even a large one may not be real.", "Without a U, r²SCAN can turn an insulating sulfide or selenide with moments into a metal, as r²SCAN did GaV₄S₈ in our tests, though most such metals had no gap in HSE06 either."], "caution": "Some of these results are doubtful; see the notes after them.", "structure": {"cell": {"a": 8.518, "c": 10.164}, "sites": [["Ni", "9d", 0.5, 0, 0.5], ["Se", "6c", 0, 0, 0.1173], ["Se", "18f", 0.0158, 0.2611, 0.3711]], "relaxed_in": "r²SCAN", "starting_structure": "a calculated one, made by putting other elements into a structure from the Materials Project or the Crystallography Open Database and relaxing it with the learned potential PET-OMat"}, "values": {"magnetic_order": "ferrimagnetic", "kind_of_order_is_decided_in_this_method": false, "net_moment_μB_per_formula_unit": 0.97, "magnetisation_T": 0.053, "site_moments_μB": {"Ni": [0.93, -1.01], "Se2": [0.04, -0.04]}, "spin_polarisation_at_fermi_level_percent": 40, "list_of_orders": [{"order": "the ground state's order (spins opposed in 2/3 of the Ni–Ni pairs at 4.20 Å and none at 5.98 Å)", "energy_meV_per_magnetic_atom": -43}, {"order": "parallel spins", "energy_meV_per_magnetic_atom": 0}, {"order": "spins opposed in 1/3 of the Ni–Ni pairs at 4.20 Å and 2/3 at 5.98 Å", "energy_meV_per_magnetic_atom": 5.4}, {"order": "spins opposed in 1/3 of the Ni–Ni pairs at 4.20 Å and all at 5.98 Å", "energy_meV_per_magnetic_atom": 15.4}, {"order": "spins opposed in all of the Ni–Ni pairs at 4.20 Å and all at 5.98 Å", "energy_meV_per_magnetic_atom": 61}]}, "ground_state": {"method": "r²SCAN", "program": "dft", "energy_above_hull_meV_per_atom": 31}, "notes_on_the_results": {"notes": ["By their coarse meshes of k-points, the list's energies can be several meV off.", "The magnetic order is undecided, since most of the net moment is that of Ni spins, alone or in chains or layers, on which the other spins' couplings largely cancel, and no order was obtained that differs only in that these alternate. The values are for the one that ends lowest. Spins are opposed in 2/3 of the Ni–Ni pairs at 4.19 Å and in 2/3 at 4.26 Å.", "This is the lowest state found from six collinear starts. The list's distances and energies, per Ni, are from rougher runs with fewer k-points, on the structure relaxed from parallel spins. With the two compared states relaxed and with the full k-points, this state lies 45 meV per Ni below parallel spins. The list leaves out the state without moments, which lies at +111.", "In its magnetic order, a distortion strains the crystal by up to 0.3%, which is averaged out in the structure that is given."]}}